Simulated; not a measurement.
{"formula": "Ca5Cu2Au", "space_group": "I4/mcm", "property": "Bader charges", "method": {"name": "r²SCAN, with Bader's analysis of the density", "program": "our DFT code", "known_error": "In our tests on over 100 crystals, our DFT code's and VASP's mean charges of an element differed by 0.01 e in the median, and by about 0.3 e at most, in perchlorates, where our DFT code's match a calculation with all the electrons."}, "notes": ["Sites are numbered by element in the order of the structure's list, and are given only where an element's atoms differ by 0.05 e or more.", "A Bader charge is not an oxidation state: in a salt it's usually smaller, and in an alloy it also counts how the atoms share the space.", "Our own script averages the atoms' charges, and gives any maximum of the density on a bond between two like atoms of a non-metal or metalloid to those atoms.", "Electrons between the atoms, as in an electride, count as an atom's unless the density has a maximum there.", "The values leave out spin–orbit coupling."], "values": {"mean_charges_e": {"Ca": 1.25, "Cu": -1.7, "Au": -2.78}, "charges_of_unlike_sites_e": {"Ca1": 1.2, "Ca2": 1.26}, "mean_basin_volumes_Å3": {"Ca": 17.2, "Cu": 35.3, "Au": 56.9}, "electrons_outside_the_atoms_per_formula_unit": 0.06}, "structure": {"cell": {"a": 7.63, "c": 14.758}, "sites": [["Ca", "4c", 0, 0, 0], ["Ca", "16l", 0.174, 0.674, 0.1437], ["Cu", "8h", 0.3891, 0.8891, 0], ["Au", "4a", 0, 0, 0.25]], "relaxed_in": "r²SCAN", "starting_structure": "a calculated one from the Alexandria database"}, "ground_state": {"method": "r²SCAN", "program": "our DFT code", "energy_above_hull_meV_per_atom": 11, "magnetic_order": "none"}, "notes_on_the_results": {"notes": ["The density has maxima away from the nuclei, whose 0.06 electrons per formula unit belong to no atom."]}, "run_times": {"this_property": ["Our DFT code, r²SCAN single point with Bader charges (16 atoms, 200 k-points): 39 s on 4 vCPUs (AMD EPYC)."]}}